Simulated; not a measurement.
{"material": "amorphous Ga₂O₃", "defect": "As in place of Ga", "method": "These results are calculated by density functional theory, in the hybrid HSE06 unless a key names another functional. The film is modelled by 6 periodic cells, with no surface, which were chosen from 8 for a low energy and a wide gap. First the learned potential PET-MAD-S 1.6 quenched them from the melt at about 50 K/ps, with springs to keep hot anions from pairing. r²SCAN then aged each by keeping whichever of over 100 local disturbances lowered it, and r²SCAN+rVV10 relaxed it to zero stress. Plain r²SCAN then relaxed its atoms once more. Each site is a random Ga atom of a cell. The film only relaxes about the defect, and isn't melted or annealed with it, so an impurity that was there during growth may be bonded otherwise. Our plane-wave PAW DFT code relaxed each charge at fixed volume and spin, first in r²SCAN (500 eV) from distorted starts and from the neighbouring charges' structures, and then in HSE06 (450 eV) from the best of those, at the k-point (¼, ¼, ¼), with Γ too for the band edges. Spin–orbit coupling and zero-point motion are left out. Charged cells have Kumagai and Oba's correction, and vertical levels that of Gake et al., both in our own code, with the film's dielectric constants from perturbation theory in r²SCAN, at Γ in one to three of its cells.", "known_error": "In our tests, mostly on vacancies, H and main-group guests in oxides and nitrides, a site's thermodynamic level in HSE06 moved by 0.05 eV in VASP at the same structures (root mean square), by 0.2 in a cell four times as large, and by 0.2 with 60% more starts, which moved a mean of six sites by 0.1. Most hardly moved, and a few by 1 eV or more. Those starts moved HSE06's vertical levels by 0.4 eV, and formation energies in both HSE06 and r²SCAN by 0.2, apart from two sites in Si₃N₄. Where we compared them, HSE06's gaps of such cells lay from about 1.5 eV under measured ones (SiO₂ and AlN) to about 1 over (Nb₂O₅), so whether a level near an edge is in a real film's gap isn't settled.", "check_against_measurements": "In HSE06, eleven vertical levels in amorphous oxides were 0.9 eV from measured absorption, photoemission and detrapping energies (root mean square), which misses our bar of 0.6, though an absorption also has the attraction that these leave out. The error in a change was 1.2 eV, against 2.1 for predicting none. HSE06's thermodynamic levels in two silicate glasses failed against redox potentials in melts: under 80% of pairs were in order, and changes were worse than predicting none. A melt compensates each charge and these cells don't, and the errors follow the defect's charge, by about 1 eV for each unit.", "definitions": "A level is the Fermi level at which two relaxed charges are equal in energy, whatever barrier lies between them. A vertical level keeps the atoms of its first charge, and has no attraction between electron and hole. Each method's edges are its own highest filled and lowest empty levels of the same cell with nothing added. They can be tail states, and they and the film's own traps can lie on the miscoordinated atoms that a fast quench leaves. U is the level at which a charge gains an electron less that at which it loses one. It is given only at sites where every carrier is on or beside the defect, and the spin on the As changes in both steps with no bond between anions made or broken, so its mean needn't be the difference of the mean levels. A carrier counts as spread if under about half of it lies in a sphere of 15 atoms' volume. So small a cell can't hold a shallow, hydrogen-like state. A state with no unpaired electron is spin-restricted. Each method has its own state of each charge, which is the lowest that it found, except that one with a spread carrier has to be 0.7 eV lower to count, and one with a carrier trapped elsewhere 0.5 eV. Charges that weren't tried can be lower, as the film itself can trap further carriers. A bond is any contact within 0.45 Å of the covalent radii's sum that no third atom bridges at over 80°. Formation energies have the Fermi level at the method's own valence edge, and exchange atoms with black As and α-Ga. They leave out what the glass itself gained, where undoing the defect shows a gain. If the As held all the change, its formal valence would be the charge plus 3. An atom's spin or share is that in its Voronoi cell.", "charges_tried": ["+2", "+1", "0", "−1"], "site": "5 of 6", "place_angstrom": [9.65, 9.71, 4.56], "bonds_of_the_Ga_that_was_there_in_r2scan": "O at 1.83, O at 1.83, O at 1.84, O at 1.87 Å", "the_host_cells_atoms_by_number_of_bonds_in_r2scan": {"Ga": {"4": 17, "5": 22, "6": 3}, "O": {"2": 1, "3": 54, "4": 8}}, "structure_before_relaxing_made_from_the_r2scan_host": {"lattice_angstrom": [[10.882, 0.037, -0.084], [0.038, 10.499, -0.013], [-0.081, -0.012, 10.532]], "positions_angstrom": {"Ga1": [6.39, 2.27, 8.42], "Ga2": [7.03, 3.82, 4.78], "Ga3": [2.25, 4.35, 4.91], "Ga4": [0.13, 8.71, 8.74], "Ga5": [3.5, 2.39, 10.21], "Ga6": [4.71, 9.32, 2.86], "Ga7": [4.74, 5.57, 3.38], "Ga8": [6.81, 8.85, 5.44], "Ga9": [7.49, 9.39, 2.06], "Ga10": [5.75, 0.45, 0.28], "Ga11": [3.3, 2.16, 6.96], "Ga12": [8.71, 1.4, 6.09], "Ga13": [9.72, 4.22, 1.78], "Ga14": [6.18, 3.78, 1.15], "Ga15": [8.01, 6.52, 3.33], "Ga16": [10.08, 4.19, 5.67], "Ga17": [5.25, 7.58, 8.38], "Ga18": [0.63, 6.13, 3.08], "Ga19": [3.73, 9.44, 6.24], "Ga20": [4.33, 2.37, 3.46], "Ga21": [3.18, 7.29, 1.44], "Ga22": [5.77, 1.2, 5.47], "Ga23": [9.52, 2.74, 8.77], "Ga24": [3.07, 5.84, 9.56], "Ga25": [6.02, 7.25, 0.77], "Ga26": [4.87, 4.76, 6.8], "Ga27": [2.9, 10.19, 8.76], "Ga28": [0.58, 1.2, -0.06], "Ga29": [8.49, 0.08, 9.2], "Ga30": [8.65, 1.69, 1.49], "Ga31": [2.4, 0.4, 1.94], "Ga32": [0.32, 1.85, 3.88], "Ga33": [8.45, 7.88, 9.49], "Ga34": [7.88, 5.08, 9.71], "Ga35": [0.38, 5.89, -0.16], "Ga36": [10.35, 8.97, 1.28], "Ga37": [7.83, 6.4, 6.58], "Ga38": [0.29, 7.05, 6.09], "Ga39": [1.63, 9.01, 3.83], "Ga40": [1.24, 3.59, 8.26], "Ga41": [2.48, 4.13, 1.76], "O42": [3.3, 8.77, 4.62], "O43": [4.2, 0.75, 2.54], "O44": [6.68, 0.57, 9.2], "O45": [1.09, 10.23, 9.18], "O46": [3.31, 4.25, 0.1], "O47": [1.93, 6.86, 0.17], "O48": [5.47, 10.03, 6.07], "O49": [6.59, 7.87, 9.62], "O50": [7.78, 3.4, 8.97], "O51": [6.71, 4.86, 6.34], "O52": [6.95, 1.89, 6.66], "O53": [4.81, 3.92, 2.36], "O54": [4.06, 1.87, 5.28], "O55": [8.02, 7.46, 4.92], "O56": [10.19, 2.4, 2.28], "O57": [9.59, 5.05, 0.06], "O58": [0.23, 2.86, 9.76], "O59": [0.67, 10.34, 1.18], "O60": [6.36, 7.61, 6.83], "O61": [7.96, 3.42, 1.56], "O62": [9.43, 1.32, -0.16], "O63": [10.18, 0.94, 4.99], "O64": [4.86, 3.08, 7.71], "O65": [0.5, 3.53, 4.64], "O66": [2.97, 9.03, 2.12], "O67": [3.84, 8.72, 7.99], "O68": [7.64, 7.46, 1.82], "O69": [0.21, 8.63, 5.06], "O70": [11.5, 7.93, 2.47], "O71": [10.33, 7.66, 10.18], "O72": [4.34, 5.92, 8.11], "O73": [3.88, 0.43, 10.1], "O74": [8.68, 3.15, 5.12], "O75": [9.2, 9.07, 8.25], "O76": [1.01, 7.71, 7.57], "O77": [4.12, 4.98, 5.07], "O78": [0.69, 4.83, 1.65], "O79": [2.37, 3.75, 6.66], "O80": [9.24, 1.18, 7.84], "O81": [6.21, 2.33, 4.04], "O82": [9.22, -0.9, 2.78], "O83": [6.7, 5.23, 3.6], "O84": [2.81, 5.82, 2.65], "O85": [6.5, 5.37, 0.25], "O86": [10.45, 3.56, 7.34], "O87": [1.27, 6.02, 4.84], "O88": [5.7, 9.27, 1.15], "O89": [4.94, 7.18, 2.47], "O90": [2.6, 3.2, 3.38], "O91": [2.5, 2.25, 8.68], "O92": [1.51, 0.41, 3.61], "O93": [8.66, 9.34, 0.27], "O94": [6.35, 9.35, 3.68], "O95": [9.68, 5.94, 6.08], "O96": [2.8, 0.35, 7.02], "O97": [7.14, 0.73, 1.64], "O98": [4.34, 7.11, -0.1], "O99": [8.36, 6.29, 8.43], "O100": [9.62, 5.59, 3.08], "O101": [5.41, 2.44, 10.53], "O102": [2.17, 1.97, 0.94], "O103": [1.34, 5.28, 8.9], "O104": [8.18, 10.11, 5.59], "As105": [9.65, 9.71, 4.56]}}, "gap_in_hse06_ev": 3.75, "gap_in_r2scan_ev": 2.52, "levels": [{"charges": "+2/+1", "above_valence_edge_in_hse06_ev": 3.34, "below_conduction_edge_in_hse06_ev": 0.41, "above_valence_edge_in_r2scan_ev": 2.22}, {"charges": "+1/0", "above_valence_edge_in_hse06_ev": 2.06, "below_conduction_edge_in_hse06_ev": 1.69, "above_valence_edge_in_r2scan_ev": 1.21}, {"charges": "0/−1", "above_valence_edge_in_hse06_ev": 4.6, "below_conduction_edge_in_hse06_ev": -0.85, "above_valence_edge_in_r2scan_ev": 3.65, "notes_on_hse06": ["Here it lies above the conduction edge, so charge −1 is at best metastable."]}, {"charges": "+2/0", "above_valence_edge_in_hse06_ev": 2.7, "below_conduction_edge_in_hse06_ev": 1.05, "above_valence_edge_in_r2scan_ev": 1.72}], "vertical_levels": [{"from_charge": "+1", "to_charge": "+2", "above_valence_edge_in_hse06_ev": 0.82, "below_conduction_edge_in_hse06_ev": 2.94}, {"from_charge": "+1", "to_charge": "0", "above_valence_edge_in_hse06_ev": 3.74, "below_conduction_edge_in_hse06_ev": 0.01}, {"from_charge": "0", "to_charge": "+1", "above_valence_edge_in_hse06_ev": 0.03, "below_conduction_edge_in_hse06_ev": 3.73}, {"from_charge": "−1", "to_charge": "0", "above_valence_edge_in_hse06_ev": 2.25, "below_conduction_edge_in_hse06_ev": 1.51}], "u_by_charge_in_hse06_ev": {"+1": -1.28, "0": 2.54}, "states_in_hse06": [{"charge": "+2", "unpaired_electrons": 0, "lowest_of_the_charges_tried_at_fermi_levels": "below 2.70 eV", "formation_energy_in_r2scan_ev": -0.52, "correction_included_in_hse06_ev": 0.74, "bonds_of_the_added_As": "O at 1.71, O at 1.72, O at 1.74, O at 1.84, O at 1.85 Å", "other_minima": [{"uncorrected_energy_over_this_in_hse06_ev": 0.34, "unpaired_electrons": 0}], "unpaired_electrons_tried_in_either_method": [0], "starts": {"HSE06": 2, "r²SCAN": 7}, "largest_force_ev_per_angstrom": 0.04, "relaxed_positions_of_atoms_that_moved_over_0.15_angstrom": {"Ga6": [4.8, 9.51, 2.67], "Ga8": [6.68, 8.77, 5.34], "Ga9": [7.5, 9.36, 1.91], "Ga19": [3.56, 9.36, 6.24], "Ga26": [4.74, 4.7, 6.82], "Ga32": [0.19, 1.73, 3.86], "Ga37": [7.75, 6.17, 6.81], "Ga38": [0.1, 7.0, 6.06], "O42": [2.81, 8.43, 4.94], "O48": [5.29, 9.92, 5.83], "O51": [6.63, 4.72, 6.45], "O52": [6.91, 1.73, 6.65], "O55": [8.34, 7.91, 4.55], "O60": [6.45, 7.51, 6.69], "O63": [9.92, 0.68, 4.79], "O65": [0.5, 3.29, 4.77], "O66": [3.01, 9.07, 2.26], "O69": [-0.09, 8.68, 5.09], "O76": [0.87, 7.66, 7.5], "O83": [6.77, 5.4, 3.83], "O84": [2.73, 5.9, 2.75], "O86": [10.46, 3.75, 7.35], "O87": [1.01, 5.84, 4.9], "O95": [9.42, 5.95, 5.95], "As105": [9.33, 9.48, 4.51]}}, {"charge": "+1", "unpaired_electrons": 1, "carriers": "on or beside the defect", "formation_energy_in_r2scan_ev": 1.7, "correction_included_in_hse06_ev": 0.23, "bonds_of_the_added_As": "O at 1.76, O at 1.78, O at 1.82, O at 1.90 Å", "atoms_with_most_spin": [{"atom": "As105", "spin": 0.34}, {"atom": "O69", "spin": 0.22, "from_the_added_atom_angstrom": 1.9, "bonds": "As at 1.90, Ga at 1.91, Ga at 1.95 Å"}, {"atom": "O104", "spin": 0.19, "from_the_added_atom_angstrom": 1.8, "bonds": "As at 1.82, Ga at 1.94, Ga at 1.95 Å"}], "unpaired_electrons_tried_in_either_method": [1], "starts": {"HSE06": 1, "r²SCAN": 17}, "largest_force_ev_per_angstrom": 0.037, "relaxed_positions_of_atoms_that_moved_over_0.15_angstrom": {"O63": [10.12, 0.78, 4.94], "O82": [9.25, -0.84, 2.94], "O104": [8.08, 10.2, 5.51]}}, {"charge": "0", "unpaired_electrons": 0, "carriers": "on or beside the defect", "lowest_of_the_charges_tried_at_fermi_levels": "above 2.70 eV", "formation_energy_in_r2scan_ev": 2.91, "bonds_of_the_added_As": "O at 1.78, O at 1.81, O at 1.82 Å", "other_minima": [{"uncorrected_energy_over_this_in_hse06_ev": 0.15, "unpaired_electrons": 0}], "unpaired_electrons_tried_in_either_method": [0, 2], "starts": {"HSE06": 2, "r²SCAN": 30}, "largest_force_ev_per_angstrom": 0.042, "relaxed_positions_of_atoms_that_moved_over_0.15_angstrom": {"Ga4": [0.01, 8.83, 8.83], "Ga18": [0.51, 6.12, 3.17], "Ga35": [0.36, 6.13, -0.72], "Ga38": [0.42, 6.97, 6.25], "Ga39": [1.72, 8.95, 4.0], "O42": [3.55, 8.86, 4.51], "O47": [1.87, 6.71, 0.18], "O57": [9.77, 5.08, -0.09], "O61": [8.02, 3.5, 1.4], "O63": [10.08, 0.83, 4.92], "O65": [0.52, 3.34, 4.71], "O69": [1.13, 8.53, 5.68], "O70": [11.36, 7.98, 2.74], "O71": [10.25, 7.8, 10.31], "O76": [0.41, 7.26, 8.07], "O78": [0.71, 4.74, 1.94], "O82": [9.14, -0.72, 2.88], "O87": [1.19, 5.83, 4.91], "O103": [1.55, 5.17, 8.78]}}, {"charge": "−1", "unpaired_electrons": 1, "carriers": "on or beside the defect", "formation_energy_in_r2scan_ev": 6.57, "correction_included_in_hse06_ev": -0.01, "bonds_of_the_added_As": "O at 1.82, O at 1.83 Å", "atoms_with_most_spin": [{"atom": "As105", "spin": 0.67}], "other_minima": [{"uncorrected_energy_over_this_in_hse06_ev": 0.06, "unpaired_electrons": 1}], "unpaired_electrons_tried_in_either_method": [1], "starts": {"HSE06": 2, "r²SCAN": 19}, "largest_force_ev_per_angstrom": 0.042, "relaxed_positions_of_atoms_that_moved_over_0.15_angstrom": {"Ga1": [6.34, 2.44, 8.47], "Ga4": [-0.09, 8.94, 8.78], "Ga9": [7.43, 9.48, 1.94], "Ga12": [8.67, 1.54, 6.14], "Ga17": [5.16, 7.58, 8.25], "Ga18": [0.46, 6.08, 3.18], "Ga29": [8.33, 0.2, 9.18], "Ga30": [8.73, 1.43, 1.57], "Ga32": [0.27, 1.71, 3.92], "Ga33": [8.23, 8.03, 9.44], "Ga35": [0.28, 6.25, -0.7], "Ga36": [10.47, 9.02, 1.44], "Ga38": [0.4, 6.98, 6.27], "Ga39": [1.78, 8.94, 3.96], "O42": [3.59, 8.85, 4.54], "O44": [6.55, 0.68, 9.06], "O45": [1.04, 10.32, 9.06], "O47": [1.78, 6.76, 0.22], "O49": [6.4, 7.72, 9.56], "O52": [6.94, 2.05, 6.68], "O57": [9.75, 5.17, -0.04], "O59": [0.83, 10.27, 1.09], "O61": [8.1, 3.32, 1.44], "O63": [10.24, 0.85, 5.22], "O65": [0.53, 3.34, 4.72], "O69": [1.12, 8.53, 5.63], "O70": [11.38, 7.94, 2.75], "O71": [10.17, 8.0, 10.33], "O75": [9.03, 9.2, 8.19], "O76": [0.38, 7.34, 8.09], "O78": [0.67, 4.69, 1.97], "O82": [9.18, -0.43, 2.33], "O87": [1.18, 5.84, 4.91], "O93": [8.1, 9.49, 0.03], "O97": [6.97, 0.86, 1.56], "O98": [4.22, 7.0, 0.01], "O101": [5.41, 2.54, 10.4], "O103": [1.47, 5.24, 8.79], "O104": [8.11, 10.28, 5.52], "As105": [9.76, 9.6, 5.14]}}]}